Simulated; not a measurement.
{"formula": "Cs4V2O7", "space_group": "C2/m", "property": "Bader charges", "method": {"name": "r²SCAN, with Bader's analysis of the density", "program": "our DFT code", "known_error": "In our tests on over 100 crystals, our DFT code's and VASP's mean charges of an element differed by 0.01 e in the median, and by about 0.3 e at most, in perchlorates, where our DFT code's match a calculation with all the electrons."}, "notes": ["Sites are numbered by element in the order of the structure's list, and are given only where an element's atoms differ by 0.05 e or more.", "A Bader charge is not an oxidation state: in a salt it's usually smaller, and in an alloy it also counts how the atoms share the space.", "Our own script averages the atoms' charges, and gives any maximum of the density on a bond between two like atoms of a non-metal or metalloid to those atoms.", "The remaining notes are on the crystal's structure and ground state.", "In a chromate or an alkali metal's vanadate, the gap in r²SCAN can be too wide, as four were by 15 to 23% in our tests."], "values": {"mean_charges_e": {"Cs": 0.87, "V": 2.21, "O": -1.13}, "charges_of_unlike_sites_e": {"O1": -1.22, "O2": -1.11, "O3": -1.12}, "mean_basin_volumes_Å3": {"Cs": 34.5, "V": 7.7, "O": 18.6}}, "structure": {"cell": {"a": 11.072, "b": 6.737, "c": 7.838, "beta": 103.97}, "sites": [["Cs", "2a", 0, 0, 0], ["Cs", "2c", 0, 0, 0.5], ["Cs", "4i", 0.3266, 0, 0.2986], ["V", "4i", 0.3702, 0, 0.8056], ["O", "2b", 0, 0.5, 0], ["O", "4i", 0.232, 0, 0.8589], ["O", "8j", 0.1158, 0.2958, 0.3127]], "relaxed_in": "r²SCAN", "starting_structure": "a calculated one, made by putting other elements into a structure from the Materials Project or the Crystallography Open Database and relaxing it with the learned potential PET-OMat"}, "ground_state": {"method": "r²SCAN", "program": "our DFT code", "energy_above_hull_meV_per_atom": 0, "magnetic_order": "none"}, "run_times": {"this_property": ["Our DFT code, r²SCAN single point with Bader charges (13 atoms, 144 k-points): 24 s on 4 vCPUs (AMD EPYC)."]}}